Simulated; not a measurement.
{"formula": "Ac2BiN", "space_group": "P4/nmm", "property": "relaxed structure and formation energy", "method": {"name": "r²SCAN+rVV10", "program": "dft", "known_error": "On compounds with a large volume per atom in our tests, it missed measured formation enthalpies by 0.06 eV per atom and volumes by 1.7% on average."}, "notes": ["A learned potential took the relaxation's first steps, and DFT finished it. No distortion of lower symmetry was looked for, except any that an order of spins or orbitals brings, so the crystal may be unstable against one.", "The hull is built from a list of measured and predicted phases of these elements, in the same method. Most of those were relaxed by a learned potential and then loosely by DFT, which in a few left the potential's cell as it was.", "Without spin–orbit coupling, which lowers free atoms of Tl, Pb, Bi and Po, the cohesive energy is too high.", "A label such as Ac1 counts that element's sites, in the structure's order.", "The formation energy is relative to fcc Ac, rhombohedral Bi and N₂ molecules.", "Our list of phases has no other structure of this formula, so none was compared.", "Actinium has no stable isotope, so this crystal is radioactive.", "Without spin–orbit coupling, the gap in r²SCAN+rVV10 of a compound of Pb, Bi or Po can be far wider than the real one, as it is in PbTe and Bi₂Te₃.", "With spin–orbit coupling a gap in r²SCAN+rVV10 is usually too narrow, so it needn't be nearer the real one than the gap without."], "caution": "Some of these results are doubtful; see the notes after them.", "structure": {"origin_choice": 2, "cell": {"a": 4.979, "c": 9.873}, "sites": [["Ac", "2a", 0.75, 0.25, 0], ["Ac", "2c", 0.25, 0.25, 0.3299], ["Bi", "2c", 0.25, 0.25, 0.7006], ["N", "2c", 0.25, 0.25, 0.0888]], "relaxed_in": "r²SCAN+rVV10", "before_relaxation": {"source": "a guess, made by putting other elements into another crystal's structure, and relaxing or resizing it with learned potentials", "space_group": "P4/nmm", "origin_choice": 2, "cell": {"a": 4.97, "c": 9.883}, "sites": [["Ac", "2a", 0.75, 0.25, 0], ["Ac", "2c", 0.25, 0.25, 0.3313], ["Bi", "2c", 0.25, 0.25, 0.6998], ["N", "2c", 0.25, 0.25, 0.0839]]}}, "values": {"formation_energy_eV_per_atom": -1.405, "energy_above_hull_meV_per_atom": 0, "cohesive_energy_eV_per_atom": 5.16, "band_gap_eV": 0.15, "gap_is_direct": true, "least_direct_gap_eV": 0.15, "density_g_per_cm3": 9.19, "volume_Å3_per_atom": 30.6, "magnetic_order": "none", "formation_energy_with_spin_orbit_eV_per_atom": -1.395, "band_gap_with_spin_orbit_eV": 0.0, "states_at_fermi_level_with_spin_orbit_per_eV_per_atom": null, "dimensions_of_bonding": 3, "is_polar": false, "nearest_neighbours_Å": {"Ac–N": 2.38, "Ac–Bi": 3.53}, "neighbours": {"Ac1": "4 N at 2.64 Å, 8 Ac (4 at 3.52 and 4 at 4.10 Å) and 4 Bi at 3.86 Å", "Ac2": "1 N at 2.38 Å, 5 Bi (4 at 3.53 and 1 at 3.66 Å) and 4 Ac at 4.10 Å", "Bi": "9 Ac (4 at 3.53, 1 at 3.66 and 4 at 3.86 Å)", "N": "5 Ac (1 at 2.38 and 4 at 2.64 Å) [NAc₅ square pyramid]"}, "lowest_mixture_of_other_formulas": [{"formula": "AcBi", "space_group": "Fm-3m", "share_of_atoms": 0.5, "formation_energy_eV_per_atom": -1.29, "structure_is_by_analogy": true}, {"formula": "AcN", "space_group": "Fm-3m", "share_of_atoms": 0.5, "formation_energy_eV_per_atom": -1.354, "structure_is_by_analogy": true}], "energy_above_that_mixture_meV_per_atom": -83}, "notes_on_the_results": {"notes": ["The values with spin–orbit coupling rest on a further run, with no atom moved. All the others leave it out. Its states at the Fermi level have no value with spin–orbit coupling, since the mesh of k-points doesn't resolve so few.", "With a gap as narrow as this crystal's, r²SCAN+rVV10 can put the wrong valley lowest, as it does in Ge.", "Through its 4 N, Ac1 shares edges with 4 Ac, and corners with 8 Ac (Ac–N–Ac 109 to 141°). Through its 1 N, Ac2 shares corners with 4 Ac (Ac–N–Ac 109°). That count leaves out Bi.", "The relaxed crystal is itself among the listed phases, one built by analogy with a form of La₂BiN.", "No moments survive from a start with parallel spins.", "The band gap is direct, at Γ.", "With spin–orbit coupling it has no gap, as the valence and conduction bands touch."]}, "run_times": {"relaxation_and_ground_state": ["The learned potential PET-MAD, first guess at the structure, which DFT may not use (8 atoms): 9 s on 4 vCPUs (Intel Xeon).", "r²SCAN+rVV10 single point, 6 runs (8 atoms): from 7 s (75 k-points, light settings) to 46 s (256 k-points) on 4 vCPUs (Intel Xeon), summing to 2.6 min.", "r²SCAN+rVV10 relaxation (8 atoms, 64 k-points, 7 steps): 1.9 min on 4 vCPUs (Intel Xeon).", "r²SCAN+rVV10 single point with band energies (8 atoms, 100 k-points, bands at 78 k-points): 24 s on 16 vCPUs (Intel Xeon).", "r²SCAN+rVV10 single point with band energies, 2 runs (8 atoms, 100 k-points): 19 s (bands at 12 k-points) and 22 s (bands at 3 k-points) on 4 vCPUs (Intel Xeon).", "r²SCAN+rVV10+SOC single point with band energies (8 atoms, 75 k-points, bands at 10 k-points): 61 s on 16 vCPUs (Intel Xeon).", "r²SCAN+rVV10+SOC single point with density of states (8 atoms, 64 k-points, 512-point k-mesh for the density of states): 90 s on 16 vCPUs (Intel Xeon).", "Together these used 68 vCPU-minutes."]}}